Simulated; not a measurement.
{"formula": "Ba2ZnSb2", "space_group": "Cmc2_1", "property": "phonon spectrum", "method": {"name": "harmonic phonons by finite displacements in r²SCAN+rVV10", "program": "The DFT code for the forces and phonopy 4.13 for the interpolation, with our own scripts for the force constants and sums", "known_error": "In our tests of r²SCAN on insulators without moments, the highest optical frequency at Γ, without any longitudinal shift, was typically 1.3% from the measured one (91 crystals) and the entropy at 298 K 1.2% (62), with nine in ten within about 6 and 4%, but one soft polar mode was 30% too low."}, "notes": ["The force constants are from frozen waves at 6 distinct wavevectors, on a superlattice that is at least 9 Å across.", "The LO–TO splitting is from Born charges and ε∞ found by perturbation theory with r²SCAN.", "The optical frequencies at Γ are without the shift of the longitudinal modes.", "On a superlattice under 10 Å across the displacements may be off by 5% or more, since it has few of the long waves on which they rest.", "The sums over the modes are given whether or not the crystal survives to each temperature, and leave out anharmonicity and thermal expansion.", "An instability between the calculated wavevectors could be missed, as could a weak one to a uniform strain.", "The Debye temperature is that of a Debye spectrum with the same mean frequency, and can lie far from the usual one, which rests on the sound waves.", "The dispersion's lines are in the reciprocal axes of the conventional cell, and run from Γ up to the wave that doubles the primitive cell. A point with * is interpolated, which is least sure for the lowest branches, and can make a real mode imaginary. At ζ = 0 the longitudinal modes have their shift for that direction. On a superlattice under 10 Å across, a low mode with * can be off by half or more, as one was in our test of HfVGe.", "Wavevectors q are in the reciprocal axes of the conventional cell. After ≡ comes the shortest equivalent one.", "The values leave out spin–orbit coupling.", "The remaining notes are on the crystal's structure and ground state.", "Without spin–orbit coupling, a narrow gap in r²SCAN+rVV10 of a compound of Sb, Te, Hg or Tl can be too wide as well as too narrow.", "With spin–orbit coupling a gap in r²SCAN+rVV10 is usually too narrow, so it needn't be nearer the real one than the gap without."], "values": {"has_imaginary_modes": false, "highest_frequency_cm-1": 163, "optical_frequencies_at_gamma_cm-1": [49, 51, 54, 54, 61, 64, 72, 74, 76, 86, 90, 94, 98, 99, 103, 108, 109, 114, 120, 124, 124, 129, 133, 138, 142, 143, 146], "highest_longitudinal_frequency_at_gamma_cm-1": 163, "frequencies_at_zone_boundary_cm-1": {"q = (1, 0, 0) ≡ (0, 1, 0)": [24, 35, 39, 45, 50, 52, 53, 60, 61, 72, 72, 78, 79, 90, 90, 94, 96, 110, 113, 115, 115, 120, 122, 125, 131, 132, 142, 143, 150, 152], "q = (0, 0, 1/2)": [25, 25, 37, 37, 44, 44, 63, 63, 68, 68, 73, 73, 87, 87, 88, 88, 103, 103, 114, 114, 118, 118, 124, 124, 142, 142, 142, 142, 145, 145], "q = (1, 0, 1/2) ≡ (0, 1, 1/2)": [26, 26, 45, 45, 51, 51, 62, 62, 66, 66, 72, 72, 84, 84, 90, 90, 98, 98, 113, 113, 118, 118, 129, 129, 135, 135, 143, 143, 149, 149], "q = (1/2, 1/2, 1/2)": [33, 33, 56, 56, 62, 62, 69, 69, 74, 74, 81, 81, 87, 87, 95, 95, 103, 103, 111, 111, 122, 122, 126, 126, 132, 132, 134, 134, 148, 148], "q = (1/2, 1/2, 0)": [50, 51, 52, 56, 58, 63, 67, 70, 70, 74, 78, 86, 86, 90, 93, 94, 97, 102, 108, 111, 118, 122, 124, 126, 129, 130, 136, 141, 141, 152]}, "dispersion_cm-1": {"(ζ, 0, 0)": {"ζ = 0": [0, 0, 0, 49, 51, 54, 54, 61, 64, 72, 74, 76, 86, 90, 94, 97, 99, 103, 108, 109, 114, 120, 124, 129, 133, 133, 138, 143, 146, 163], "ζ = 1/2*": [50, 51, 54, 54, 60, 63, 65, 68, 71, 74, 82, 85, 86, 90, 91, 93, 97, 103, 108, 111, 118, 121, 125, 126, 129, 130, 137, 140, 143, 152], "ζ = 1": [24, 35, 39, 45, 50, 52, 53, 60, 61, 72, 72, 78, 79, 90, 90, 94, 96, 110, 113, 115, 115, 120, 122, 125, 131, 132, 142, 143, 150, 152]}, "(0, ζ, 0)": {"ζ = 0": [0, 0, 0, 49, 51, 54, 55, 61, 64, 72, 74, 76, 86, 90, 94, 99, 102, 108, 109, 110, 116, 120, 124, 124, 131, 133, 143, 143, 146, 154], "ζ = 1/2*": [15, 21, 28, 45, 50, 56, 57, 58, 62, 72, 75, 79, 83, 86, 93, 96, 99, 109, 112, 113, 115, 121, 123, 126, 130, 133, 142, 143, 148, 153], "ζ = 1": [24, 35, 39, 45, 50, 52, 53, 60, 61, 72, 72, 78, 79, 90, 90, 94, 96, 110, 113, 115, 115, 120, 122, 125, 131, 132, 142, 143, 150, 152]}, "(0, 0, ζ)": {"ζ = 0": [0, 0, 0, 49, 51, 54, 55, 63, 64, 72, 76, 76, 86, 90, 94, 97, 102, 103, 108, 109, 114, 121, 124, 129, 133, 138, 143, 143, 146, 148], "ζ = 1/4*": [15, 21, 26, 42, 46, 48, 55, 65, 67, 70, 73, 78, 86, 89, 91, 93, 100, 105, 110, 112, 115, 122, 123, 126, 137, 141, 142, 143, 146, 146], "ζ = 1/2": [25, 25, 37, 37, 44, 44, 63, 63, 68, 68, 73, 73, 87, 87, 88, 88, 103, 103, 114, 114, 118, 118, 124, 124, 142, 142, 142, 142, 145, 145]}}, "density_of_states": {"bin_width_cm-1": 10, "percent_of_modes": [0, 0, 2, 4, 5, 8, 10, 10, 8, 8, 9, 8, 11, 8, 7, 2, 0]}, "mean_frequency_cm-1": 94, "mean_frequency_by_element_cm-1": {"Ba": 84, "Zn": 102, "Sb": 100}, "debye_temperature_of_the_mean_frequency_K": 180, "widest_gap_cm-1": 0, "zero_point_energy_meV_per_atom": 17.5, "vibrational_free_energy_meV_per_atom": {"50 K": 16, "100 K": 8, "200 K": -23, "298 K": -67, "600 K": -244, "1000 K": -539}, "vibrational_entropy_J_per_K_mol_atoms": {"50 K": 8.9, "100 K": 21.5, "200 K": 37.3, "298 K": 47.0, "600 K": 64.2, "1000 K": 77.0}, "isochoric_heat_capacity_J_per_K_mol_atoms": {"50 K": 14.2, "100 K": 21.2, "200 K": 23.9, "298 K": 24.5, "600 K": 24.8, "1000 K": 24.9}, "isochoric_specific_heat_at_298_K_J_per_g_K": 0.21, "mean_on_site_force_constant_N_per_m": {"Ba": 65, "Zn": 45, "Sb": 79}, "rms_displacement_along_one_axis_at_298_K_Å": {"Ba": 0.12, "Zn": 0.138, "Sb": 0.109}, "rms_displacement_along_one_axis_at_0_K_Å": {"Ba": 0.042, "Zn": 0.055, "Sb": 0.041}, "rms_displacement_by_axis_at_298_K_Å": {"Ba": {"a": 0.109, "b": 0.12, "c": 0.129}, "Zn": {"a": 0.111, "b": 0.138, "c": 0.161}, "Sb": {"a": 0.097, "b": 0.108, "c": 0.12}}}, "structure": {"cell": {"a": 4.772, "b": 17.942, "c": 8.403}, "sites": [["Ba", "4a", 0, 0.0328, 0], ["Ba", "4a", 0, 0.2096, 0.3168], ["Zn", "4a", 0, 0.4134, 0.1423], ["Sb", "4a", 0, 0.1607, 0.7083], ["Sb", "4a", 0, 0.4373, 0.7944]], "relaxed_in": "r²SCAN+rVV10", "starting_structure": "a calculated one from the Alexandria database"}, "ground_state": {"method": "r²SCAN+rVV10", "program": "dft", "energy_above_hull_meV_per_atom": 61, "magnetic_order": "none"}, "notes_on_the_results": {"notes": ["The zone's boundary is listed only where a wave doubles the cell. The softest mode there has 45% of its kinetic energy on Sb, 40% on Ba and 16% on Zn, and moves the atoms mostly along c.", "The spectrum has no gap wider than 6 cm⁻¹.", "The remaining notes are on the crystal's structure and ground state.", "The crystal lies 61 meV per atom above another structure of this formula, a measured one (COD 4315626) in space group Ibam."]}, "run_times": {"this_property": ["r²SCAN+rVV10 single point, 81 runs: from 16 s (10 atoms, 192 k-points) to 2.7 min (20 atoms, 96 k-points) on 16 vCPUs, summing to 64 min.", "r²SCAN DFPT permittivity and Born charges with their ground state (10 atoms, 144 k-points, further k-points of its own for the field's response): 72 s on 16 vCPUs (AMD EPYC).", "phonopy, phonon spectrum and thermal properties from given force constants (10 atoms): 2 s on 4 vCPUs (Intel Xeon).", "phonopy, phonon density of states from given force constants (10 atoms): 2 s on 4 vCPUs (Intel Xeon).", "phonopy, phonon dispersion from given force constants (10 atoms): 1 s on 4 vCPUs (Intel Xeon).", "Together these used 17 vCPU-hours."]}}